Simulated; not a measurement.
{"formula": "RbBa2P5O15", "space_group": "Pc", "property": "relaxed structure and ground state", "method": {"name": "HSEsol", "program": "dft", "in_general": "The crystal is relaxed with density functional theory in a plane-wave PAW code, using HSEsol, a hybrid of PBEsol with a quarter of exact exchange at short range, with spin. DFT starts from a learned potential's guess (PET-MAD or PET-OMat) where that lies near the starting structure, and from the starting structure too where the guess goes far. A few collinear magnetic orders are tried wherever a moment survives, and the relaxation keeps the starting symmetry unless such an order lowers it. All this is at 0 K, for perfectly ordered crystals, without zero-point energy, spin–orbit coupling, a Hubbard U or long-range dispersion forces. Here r²SCAN relaxes each crystal first and searches its magnetic orders. HSEsol then relaxes it again on a coarser k-mesh, and its energy is corrected to the usual mesh by the change that r²SCAN shows between the two. In HSE06, where we tested it, that leaves an error of about 2 meV per atom in an insulator, and up to 20 in a metal. Where both functionals give a crystal no moments and a gap of over 0.15 eV, and r²SCAN shows that the coarser mesh displaces its structure, that is corrected in the same way.", "caveats": ["HSEsol keeps HSE06's screening length, which HSE06's authors chose partly by its agreement with 13 solids' measured band gaps, and this crystal may have been among them."]}, "structure": {"cell": {"a": 8.648, "b": 7.293, "c": 13.853, "beta": 128.49}, "sites": [["Rb", "2a", -0.0009, 0.143, -0.0001], ["Ba", "2a", 0.1804, 0.3397, 0.3771], ["Ba", "2a", 0.5923, 0.3684, 0.2907], ["P", "2a", 0.0929, 0.3932, 0.6083], ["P", "2a", 0.3899, 0.1573, 0.9845], ["P", "2a", 0.4177, 0.1542, 0.7847], ["P", "2a", 0.7591, 0.3456, 0.6195], ["P", "2a", 0.8057, 0.0495, 0.1865], ["O", "2a", 0.1998, 0.4547, 0.1986], ["O", "2a", 0.2361, 0.224, 0.6472], ["O", "2a", 0.2907, 0.0136, 0.4768], ["O", "2a", 0.3288, 0.211, 0.8536], ["O", "2a", 0.3587, 0.3229, 0.0337], ["O", "2a", 0.4304, 0.0467, 0.2795], ["O", "2a", 0.5758, 0.3576, 0.4898], ["O", "2a", 0.59, 0.2725, 0.8301], ["O", "2a", 0.6187, 0.1216, 0.056], ["O", "2a", 0.7601, 0.1631, 0.6821], ["O", "2a", 0.8131, 0.1251, 0.2888], ["O", "2a", 0.8148, 0.4964, 0.7073], ["O", "2a", 0.936, 0.3011, 0.6161], ["O", "2a", 0.9779, 0.0842, 0.1907], ["O", "2a", 0.9956, 0.4335, 0.4768]], "relaxed_in": "HSEsol", "starting_structure": "a measured one from the Crystallography Open Database", "before_relaxation": {"space_group": "Pc", "cell": {"a": 8.681, "b": 7.312, "c": 13.837, "beta": 128.5}, "sites": [["Rb", "2a", 0, 0.1419, 0], ["Ba", "2a", 0.1846, 0.3415, 0.3802], ["Ba", "2a", 0.5922, 0.3731, 0.2901], ["P", "2a", 0.092, 0.395, 0.6084], ["P", "2a", 0.3895, 0.158, 0.984], ["P", "2a", 0.4145, 0.1497, 0.7819], ["P", "2a", 0.761, 0.3446, 0.6209], ["P", "2a", 0.8058, 0.0506, 0.1867], ["O", "2a", 0.1997, 0.4541, 0.1991], ["O", "2a", 0.2359, 0.2261, 0.6442], ["O", "2a", 0.291, 0.0118, 0.4781], ["O", "2a", 0.3274, 0.2117, 0.851], ["O", "2a", 0.3575, 0.3255, 0.0327], ["O", "2a", 0.4195, 0.0506, 0.2748], ["O", "2a", 0.5796, 0.3578, 0.4915], ["O", "2a", 0.5911, 0.2612, 0.8286], ["O", "2a", 0.6195, 0.1222, 0.0555], ["O", "2a", 0.7635, 0.1626, 0.6838], ["O", "2a", 0.8168, 0.1234, 0.2912], ["O", "2a", 0.8184, 0.4955, 0.7093], ["O", "2a", 0.9381, 0.2991, 0.6175], ["O", "2a", 0.9764, 0.0848, 0.1891], ["O", "2a", 0.9928, 0.4389, 0.4768]]}}, "values": {"volume_Å3_per_atom": 14.87, "density_g_per_cm3": 3.67, "formation_energy_eV_per_atom": -2.656, "band_gap_eV": 7.16, "least_direct_gap_eV": 7.2, "magnetic_order": "none"}, "measured": ["Measured at 173 K: a = 8.681 Å, b = 7.312 Å, c = 13.837 Å and β = 128.50° (Zhao et al., Journal of the American Chemical Society, 2014; COD 4121993). The relaxed volume is 0.5% smaller. In the measured cell, the relaxed fractional coordinates put every atom within 0.09 Å of its measured place."], "notes_on_the_results": {"notes": ["Relaxed RbBa₂P₅O₁₅: space group Pc, 46 atoms in the primitive cell, 14.87 Å³ per atom, 3.67 g/cm³", "Neighbours: Rb has 10 O at 2.79 to 3.51 Å [2 more O at 3.80 to 3.83 Å]. Ba1 and Ba2 have 8 O at 2.61 to 3.03 Å [more O from 3.56 Å]. P1, P2, P3, P4 and P5 have 4 O at 1.47 to 1.62 Å. O1, O5 and O15 have 1 P at 1.49 Å, 2 Ba at 2.71 to 3.00 Å and 1 Rb at 3.10 to 3.13 Å. O2 and O10 have 2 P at 1.59 to 1.62 Å (129 to 139° apart) and 1 Rb at 3.21 to 3.51 Å. O3, O8 and O14 have 1 P at 1.48 Å, 1 Ba at 2.61 to 2.75 Å and 1 Rb at 2.79 to 2.96 Å. O4, O9 and O13 have 2 P at 1.58 to 1.61 Å (132 to 143° apart). O6 has 1 P at 1.47 Å, 1 Ba at 2.69 Å and 1 Rb at 3.38 Å. O7 and O12 have 1 P at 1.48 Å and 2 Ba at 2.74 to 2.96 Å. O11 has 1 P at 1.49 Å, 2 Ba at 2.62 and 3.03 Å and 1 Rb at 3.02 Å. The shortest Ba–P distance is 3.36 Å and Rb–P 3.52 Å.", "Formation energy: −2.656 eV per atom, from bcc Rb (space group Im-3m), bcc Ba (space group Im-3m), black P (space group Cmce; measured enthalpies usually start from red P or else from white P, which lies higher) and O₂ molecules.", "Magnetism: no moments.", "r²SCAN had relaxed the crystal to 15.16 Å³ per atom.", "Band gap (HSEsol): 7.16 eV, indirect, from the zone-boundary point k = (0.5, 0.5, 0) to Γ. The least direct gap is 7.20 eV, at Γ. On this structure r²SCAN's gap is 6.11 eV, and its least direct gap is 6.15 eV. Here k is in the reciprocal axes of the conventional cell."]}, "run_times": {"this_calculation": ["The learned potential PET-MAD, first guess at the structure, which DFT may not use (46 atoms): 21 s on 4 vCPUs (AMD EPYC).", "r²SCAN single point, 3 runs (46 atoms): from 28 s (75 k-points) to 71 s (18 k-points, spin-polarised) on 16 vCPUs, summing to 2.4 min.", "r²SCAN single point (46 atoms, 8 k-points): 58 s on 4 vCPUs (Intel Xeon).", "r²SCAN relaxation (46 atoms, 18 k-points, 8 steps): 27 s on 16 vCPUs (AMD EPYC).", "HSEsol relaxation (46 atoms, 8 k-points, 10 steps): 32 min on 16 vCPUs (AMD EPYC).", "r²SCAN single point with band energies, 2 runs (46 atoms, 18 k-points): 22 s (bands at 21 k-points) and 94 s (bands at 60 k-points) on 16 vCPUs.", "HSEsol single point with band energies (46 atoms, 8 k-points, bands at 2 k-points): 4.7 min on 16 vCPUs (AMD EPYC).", "Together these used 11 vCPU-hours."]}}